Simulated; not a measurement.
{"formula": "Ag3SbTe4", "space_group": "Pmn2_1", "property": "lattice thermal conductivity", "of": {"temperature_K": 300}, "method": {"name": "the phonons' Boltzmann equation with three-phonon, four-phonon and isotope scattering but none by electrons, and wave-like tunnelling between branches, on forces from r²SCAN+rVV10", "program": "The DFT code, phono3py 4.13 and FourPhonon 1.3, with our own scripts for the force constants", "known_error": "In our tests near 300 K, some in PBEsol, crystals that were too anharmonic for this method or had imaginary modes came out at 0.3 to 4 times the measured value."}, "notes": ["The crystal is taken as perfectly ordered, and any mixing of its elements on one kind of site, as in a solid solution, would usually lower the conductivity, and greatly if their masses differ widely.", "An element's sites are numbered in the order in which the structure lists them.", "The supercells' electrons are smeared by 0.2 eV, which weakens any anomaly that comes from the Fermi surface.", "Wavevectors q are in the reciprocal axes of the conventional cell.", "The values leave out spin–orbit coupling.", "The remaining notes are on the crystal's structure and ground state.", "r²SCAN+rVV10 puts Cu's and Ag's filled d levels too high, so such a compound's gap is typically 0.6 to 1.1 eV too narrow, and can close."], "caution": "Some of these results are doubtful; see the notes after them.", "values": {"conductivity_W_per_m_K": null}, "structure": {"cell": {"a": 8.965, "b": 7.778, "c": 7.442}, "sites": [["Ag", "2a", 0, 0.1513, 0], ["Ag", "4b", 0.2416, 0.3201, 0.47], ["Sb", "2a", 0, 0.8327, 0.4846], ["Te", "2a", 0, 0.1611, 0.6236], ["Te", "2a", 0, 0.814, 0.1122], ["Te", "4b", 0.249, 0.343, 0.1025]], "relaxed_in": "r²SCAN+rVV10", "starting_structure": "a calculated one from the Alexandria database"}, "ground_state": {"method": "r²SCAN+rVV10", "program": "dft", "energy_above_hull_meV_per_atom": 83, "magnetic_order": "none"}, "notes_on_the_results": {"notes": ["The conductivity isn't settled, since at 300 K the calculated widths of its phonons are on average 9.0% of their frequencies, and we trust this perturbation theory only up to 8%. Without four-phonon scattering, whose calculated rates are unsure once they are so high, the mean width would be 5.8%. The fitted force constants give no imaginary phonon.", "The solution itself came to 0.36 W/(m K), as a mean over directions. That and the figures below may be far off, and count as no values. In our tests, crystals that were too anharmonic mostly came out at 0.4 to 0.9 times their measured conductivities, but CuI at 4 times. The force constants were fitted to the forces in 86 randomly displaced supercells, without the long-range forces of Born charges, which need a gap.", "By direction, the solution came to 0.40 W/(m K) along a, 0.30 along b and 0.38 along c.", "In r²SCAN+rVV10 the crystal has no gap, or one of under 0.1 eV. Heat that electrons carry, which is most of a good metal's, is left out, and so is their scattering of phonons. In our test, InAs, InSb and black phosphorus, whose calculated gaps are under 0.1 eV, came within 13% of their measured conductivities. Cu, TiC and θ-TaN came within 15% of the lattice's part in published calculations that have that scattering, but W was 4 times as high. Al was about 2 to 3.5 times as high as published even without it. TiN, HfN, TaC and NbC, which were checked for their high values, were 4 to 9 times as high as published lattice parts.", "The heat capacity is 1.25 MJ/(m³ K). In displacements as large as classical thermal motion's, the cubic forces are 27% of the harmonic ones. The strongest bonds set that figure, which says little of a loosely held atom. Over all the modes, most of which carry little heat, the phonons' widths are on average 9.0% of their frequencies, and would be 5.8% without four-phonon scattering. Four-phonon collisions make 29% of the scattering of those that carry the heat.", "Half of the heat is carried by phonons below 21 cm⁻¹, and nine tenths below 72, in a spectrum that reaches 186 and whose widest gap runs from 151 to 173. Half is carried by free paths of over 4.8 nm, in modes that hold 1.1% of the heat capacity. Half is carried by phonons that are faster than 1.2 km/s, and half by those that live longer than 3.8 ps. These medians follow whichever modes still carry the heat, so more scattering can raise them.", "By frequency, in steps of 10 cm⁻¹ from zero, the shares of the heat are 18, 31, 10, 7, 4, 8, 11 and 7%, with 4% above 80. By branch, counted from the lowest at each wavevector, the first 6 carry 18, 23, 5, 6, 2 and 2%, and the other 42 together 45%.", "These are the 8 modes with the largest shares of the heat on this mesh of 441 wavevectors, each with its number of equivalent wavevectors, its frequency, speed and lifetime, and their joint share: branch 2 at q = (0, 0, 1/9), ×2, 6 cm⁻¹, 1.2 km/s, 100 ps, 3.5%; branch 1 at q = (1/7, 0, 0), ×2, 6 cm⁻¹, 1.2 km/s, 90 ps, 3.3%; branch 4 at q = (0, 1/7, 0), ×2, 18 cm⁻¹, 2.8 km/s, 13 ps, 3.1%; branch 2 at q = (1/7, 0, 1/9), ×4, 11 cm⁻¹, 1.4 km/s, 34 ps, 3.0%; branch 2 at q = (0, 1/7, 1/9), ×4, 12 cm⁻¹, 1.4 km/s, 32 ps, 2.9%; branch 3 at q = (1/7, 0, 0), ×2, 16 cm⁻¹, 2.7 km/s, 13 ps, 2.5%; branch 1 at q = (1/7, 0, 1/9), ×4, 9 cm⁻¹, 1.2 km/s, 35 ps, 2.2%; branch 2 at q = (0, 1/7, 0), ×2, 8 cm⁻¹, 1.2 km/s, 44 ps, 2.0%. The modes nearest Γ also stand for the longer waves that the mesh misses, so their shares, and those of the lowest frequencies, depend on the mesh. The four-phonon rates are sampled at random, so the lifetime and share of a mode that is scattered mostly that way can be far off.", "It would be 40% higher without four-phonon scattering, the same with one isotope of each element, and 1% lower by relaxation times, which treat every collision as resisting the flow. Tunnelling between modes gives 31% of it, or 0.11 W/(m K), which is left out of the shares of the heat above. Our own correction for the longest sound waves, which phono3py's mesh samples poorly, gives 9% of the conductivity. In grains of 100 nm, whose walls scatter every phonon, it is 0.32 W/(m K), or 89% as much. That includes 0.11 W/(m K) of tunnelling, which was calculated again with the walls' scattering added to the modes' widths. Of the heat in those grains, tunnelling aside, half is carried below 28 cm⁻¹ and nine tenths below 73, and the lowest three branches carry 38%. With tunnelling, the conductivity within such a grain is 0.35 W/(m K) along a, 0.27 along b and 0.34 along c. Tunnelling isn't calculated again for the mean values without four-phonon scattering and with one isotope of each element, but is held at 0.11 W/(m K).", "By the fitted force constants, the lowest optical mode at Γ is 16 cm⁻¹, moving the atoms mostly along a, with 51% of its kinetic energy on Ag (51% on Ag2) and 47% on Te (23% on Te2 and 19% on Te1); and the lowest mode of the waves that double the cell, at q = (1/2, 1/2, 1/2), is 15 cm⁻¹, with 55% of its kinetic energy on Ag (33% on Ag2 and 22% on Ag1) and 44% on Te (25% on Te3 and 15% on Te2). Under 40 cm⁻¹ the fit can be off by tens of cm⁻¹, and can hide a weak instability. A mode can be low because its atoms are heavy, so these shares needn't show which atom is held most loosely.", "At 300 K its phonons are strongly damped. Heat then also shifts their frequencies, which is left out, and can change the value by a third or more.", "A separate calculation of its harmonic spectrum, by frozen waves, found no imaginary mode at its own wavevectors.", "The remaining notes are on the crystal's structure and ground state.", "Another structure of this formula, one from Alexandria in space group C2/m, lies 60 meV per atom below the crystal.", "Spin–orbit coupling takes the ground state's density of states at the Fermi level from 0.03 to 0.05 per eV per atom."]}, "run_times": {"this_property": ["Drawing of randomly displaced supercells: 2 s on 4 vCPUs (AMD EPYC).", "r²SCAN+rVV10 single point, 90 runs: from 23 s (48 atoms, 18 k-points) to 4.6 min (80 atoms, 12 k-points) on 16 vCPUs, summing to 2.5 h.", "phono3py and FourPhonon, phonon Boltzmann transport with three-phonon scattering and randomly sampled four-phonon processes, after a fit of force constants to given forces (16 atoms, 441 three-phonon q-points): 3.9 min on 16 vCPUs (AMD EPYC).", "Together these used 42 vCPU-hours."]}}